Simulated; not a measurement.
{"material": "I4/mmm Pt₂Si(112) on P6₃/mmc Cr₂AlC(10-10)", "family": "joints between two conductors", "design": {"substrate": "Cr2AlC", "film": "Pt2Si", "fit": 1}, "method": "One abrupt interface between two stoichiometric slabs in vacuum, at 0 K, with the film strained to the substrate. Each crystal was relaxed beforehand in r²SCAN+rVV10 in VASP. The learned potential PET-MAD ranked its faces and endings, and with D3 chose the arrangement, and but for a ferromagnet set the film's thinning and inner displacements and each slab's far face, which DFT holds as they are. r²SCAN+rVV10 in our DFT code (PAW, 480 eV, dipole correction) relaxed up to 6 Å on each side of the interface, and the same atoms of each slab alone, for up to three pairs of endings. The values are those of the pair with the highest work of separation less what its two cuts cost in the potential.", "check_against_measurements": {"summary": "The works were compared with published values for 30 pairs. The 6 pairs of solid elements, whose values rest on estimated surface energies, were 0.27 J/m² off (root mean square), but the 24 of a metal on a carbide, nitride or boride, mostly measured as liquid drops and then raised by 28% (the median by which the solid metals' calculated surface energies exceed their liquids' measured surface tensions), were 1.3 J/m² too high on average, and their differences hardly beat predicting none (1.15 against 1.26 J/m²). The work functions of 41 faces, nearly all of elements, were 0.31 eV off, and 0.11 eV too low on average. Works between other compounds, and the distance, are unchecked. About a fifth of the library was added after this comparison: most of its magnets, ordered alloys and semimetals, every crystal of over 24 atoms, and those with Pr, Nd or a noble gas.", "properties": {"work of separation": {"bar": "missed, with an error in a change of 1.18 J/m², against a bar of 0.45 and 1.44 for predicting no change", "least_change_taken_as_resolved": "1.45 J/m²"}, "contact potential": {"bar": "missed, with an error in a change of 0.41 eV, against a bar of 0.30 and 0.82 for predicting no change", "least_change_taken_as_resolved": "0.45 eV"}}}, "warnings": ["Nothing tests whether the two crystals would react, or whether this interface could be grown. Other faces, endings or oxygen contents can give very different values."], "caution": "Some of these results are doubtful; see the notes after them.", "substrate": {"formula": "Cr2AlC", "space_group": "P6_3/mmc", "lattice_lengths_A": [2.824, 2.824, 12.603], "face": "(10-10)", "cells_in_the_ending": 1, "outer_planes_before_relaxing": "Al, Cr₂ at 0.8 Å, C₂ at 1.6 Å, Cr₂Al at 2.4 Å", "bare_work_function_eV": 4.44}, "film": {"formula": "Pt2Si", "space_group": "I4/mmm", "lattice_lengths_A": [3.938, 3.938, 5.954], "face": "(112)", "cells_in_the_ending": 1, "outer_planes_before_relaxing": "Pt₂Si, Pt₂Si at 2.0 Å", "bare_work_function_eV": 5.39}, "fit": "3 cells of Pt₂Si(112) on 2 of Cr₂AlC(10-10), with [1-10] along [1-210], in 71.2 Å² and 134 atoms; the film is strained by +3.1% and +1.4% in the plane and −2.2% along its normal", "values": {"work_of_separation_J_per_m2": 2.17, "shortest_distance_across_A": 2.39, "contact_potential_eV": 0.95}, "standard_errors": {}, "definitions": {"work_of_separation_J_per_m2": "The energy to part the interface into two relaxed slabs, with the film still strained.", "shortest_distance_across_A": "The shortest distance between an atom of the substrate and one of the film.", "contact_potential_eV": "The film's work function less the substrate's, on the bare faces that join."}, "search": ["the learned potential PET-MAD, with D3's dispersion, relaxed 32 placings, and has a work of separation of 2.26 J/m² for this one", "Cr₂AlC ends, before relaxing and in one cell of its face, in Al, Cr₂ at 0.8 Å, C₂ at 1.6 Å, Cr₂Al at 2.4 Å", "Pt₂Si ends, before relaxing and in one cell of its face, in Pt₂Si, Pt₂Si at 2.0 Å"], "other_endings": [], "bonding": "shortest distance across 2.39 Å (Pt–Al, the film's atom first); contacts within 1.17 times their covalent radii and 0.7 Å of both atoms' shortest: Pt–Al 2.8 per nm² at 2.39 Å, Pt–C 2.8 per nm² at 2.43 Å, Si–Cr 2.8 per nm² at 2.45–2.54 Å, Si–Al 2.8 per nm² at 2.61 Å, Pt–Cr 11.2 per nm² at 2.65–2.72 Å", "structure": {"cell_A": [[5.648, 0.0, 0.0], [0.0, 12.603, 0.0], [0.0, 0.0, 38.4]], "symbols": "Al Cr Cr C C Cr Cr Al Cr Cr Al C C Cr Cr Al Cr Cr Al C C Cr Cr Al Cr Cr Al C C Cr Cr Al Cr Cr Al C C Cr Cr Al Al Cr Cr C C Cr Cr Al Cr Cr Al C C Cr Cr Al Cr Cr Al C C Cr Cr Al Cr Cr Al C C Cr Cr Al Cr Cr Al C C Cr Cr Al Pt Pt Si Pt Pt Si Pt Pt Si Pt Pt Si Pt Pt Si Pt Pt Si Pt Pt Si Pt Pt Si Pt Pt Si Pt Pt Si Pt Pt Si Pt Pt Si Pt Pt Si Pt Pt Si Pt Pt Si Pt Pt Si Pt Pt Si Pt Pt Si", "substrate_atoms": 80, "positions_from_the_learned_potential_A": [[0.0, 9.45, 7.27], [1.41, 7.42, 8.16], [1.41, 11.49, 8.16], [5.65, 0.09, 8.61], [0.0, 6.22, 8.6], [1.41, 5.28, 9.56], [1.41, 1.02, 9.56], [1.41, 9.45, 9.62], [0.0, 7.34, 10.34], [0.0, 11.56, 10.35], [5.65, 3.15, 10.22], [1.41, 0.04, 11.16], [1.41, 6.26, 11.16], [2.83, 5.21, 11.98], [2.83, 1.1, 11.98], [2.82, 9.45, 12.0], [1.41, 7.36, 12.78], [1.41, 11.54, 12.78], [1.41, 3.15, 12.76], [0.0, 0.0, 13.58], [0.0, 6.3, 13.58], [1.41, 5.24, 14.4], [1.41, 1.07, 14.39], [1.41, 9.46, 14.42], [5.65, 7.4, 15.17], [0.0, 11.52, 15.18], [5.65, 3.15, 15.17], [1.41, 12.58, 16.01], [1.41, 6.34, 16.0], [2.82, 5.27, 16.82], [2.83, 1.04, 16.83], [2.83, 9.46, 16.93], [1.41, 7.38, 17.56], [1.41, 11.55, 17.59], [1.41, 3.13, 17.54], [0.01, 12.48, 18.5], [5.64, 6.45, 18.54], [1.41, 5.27, 19.02], [1.42, 0.99, 19.16], [0.04, 3.28, 19.84], [2.83, 9.45, 7.27], [4.24, 7.42, 8.16], [4.24, 11.49, 8.16], [2.82, 0.09, 8.61], [2.83, 6.22, 8.6], [4.24, 5.28, 9.56], [4.24, 1.02, 9.56], [4.24, 9.45, 9.62], [2.82, 7.34, 10.34], [2.83, 11.56, 10.35], [2.82, 3.15, 10.22], [4.24, 0.04, 11.16], [4.24, 6.26, 11.16], [0.0, 5.21, 11.98], [0.0, 1.1, 11.98], [5.65, 9.45, 12.0], [4.24, 7.36, 12.78], [4.24, 11.54, 12.78], [4.24, 3.15, 12.76], [2.82, 0.0, 13.58], [2.82, 6.3, 13.58], [4.24, 5.24, 14.39], [4.24, 1.07, 14.39], [4.24, 9.46, 14.42], [2.83, 7.4, 15.17], [2.83, 11.52, 15.18], [2.83, 3.15, 15.17], [4.24, 12.58, 16.0], [4.24, 6.34, 16.01], [0.0, 5.27, 16.82], [0.0, 1.04, 16.83], [5.64, 9.46, 16.93], [4.24, 7.37, 17.58], [4.24, 11.55, 17.58], [4.24, 3.13, 17.55], [2.82, 12.47, 18.51], [2.83, 6.45, 18.54], [4.24, 5.23, 19.12], [4.24, 0.99, 19.13], [2.78, 3.28, 19.83], [0.08, 7.93, 31.0], [2.77, 7.93, 31.0], [1.42, 10.03, 31.13], [2.85, 10.02, 29.12], [5.63, 10.01, 29.12], [4.25, 7.91, 29.18], [0.02, 7.88, 27.17], [2.82, 7.88, 27.17], [1.42, 9.98, 27.17], [2.84, 9.98, 25.22], [5.65, 9.98, 25.22], [4.25, 7.87, 25.21], [0.04, 7.97, 23.3], [2.8, 7.97, 23.3], [1.42, 10.05, 23.15], [2.82, 10.22, 21.19], [0.03, 10.22, 21.19], [4.25, 8.38, 21.39], [0.08, 12.13, 31.0], [2.77, 12.13, 31.0], [1.42, 1.63, 31.13], [2.85, 1.61, 29.12], [5.63, 1.61, 29.12], [4.25, 12.11, 29.18], [0.02, 12.08, 27.17], [2.82, 12.08, 27.17], [1.42, 1.58, 27.17], [2.86, 1.61, 25.24], [5.63, 1.61, 25.24], [4.24, 12.07, 25.23], [0.02, 12.1, 23.33], [2.82, 12.1, 23.33], [1.42, 1.63, 23.32], [2.83, 1.47, 21.41], [0.03, 1.46, 21.4], [4.25, 12.14, 21.22], [0.08, 3.73, 31.0], [2.77, 3.73, 31.0], [1.42, 5.83, 31.13], [2.85, 5.81, 29.12], [5.63, 5.81, 29.12], [4.25, 3.71, 29.18], [0.02, 3.68, 27.17], [2.82, 3.68, 27.17], [1.42, 5.78, 27.17], [2.83, 5.79, 25.17], [0.01, 5.78, 25.17], [4.25, 3.72, 25.17], [0.02, 3.76, 23.18], [2.81, 3.76, 23.18], [1.42, 5.86, 23.01], [2.77, 6.5, 20.97], [0.07, 6.5, 20.98], [4.23, 4.7, 21.51]], "relaxed_positions_A": [[0.0, 9.45, 7.27], [1.41, 7.42, 8.16], [1.41, 11.49, 8.16], [5.65, 0.09, 8.61], [0.0, 6.22, 8.6], [1.41, 5.28, 9.56], [1.41, 1.02, 9.56], [1.41, 9.45, 9.62], [0.0, 7.34, 10.34], [0.0, 11.56, 10.35], [5.65, 3.15, 10.22], [1.41, 0.04, 11.16], [1.41, 6.26, 11.16], [2.83, 5.21, 11.98], [2.83, 1.1, 11.98], [2.82, 9.45, 12.0], [1.41, 7.36, 12.78], [1.41, 11.54, 12.78], [1.41, 3.15, 12.76], [0.0, 0.0, 13.58], [0.0, 6.3, 13.58], [1.41, 5.24, 14.41], [1.41, 1.06, 14.41], [1.41, 9.46, 14.44], [5.65, 7.39, 15.19], [0.0, 11.52, 15.2], [5.65, 3.15, 15.2], [1.41, 12.57, 16.03], [1.41, 6.34, 16.02], [2.82, 5.26, 16.82], [2.82, 1.05, 16.83], [2.83, 9.46, 16.99], [1.41, 7.36, 17.62], [1.41, 11.57, 17.66], [1.41, 3.11, 17.58], [0.01, 12.52, 18.54], [5.64, 6.42, 18.57], [1.41, 5.24, 19.03], [1.41, 1.03, 19.19], [0.04, 3.32, 19.94], [2.83, 9.45, 7.27], [4.24, 7.42, 8.16], [4.24, 11.49, 8.16], [2.82, 0.09, 8.61], [2.83, 6.22, 8.6], [4.24, 5.28, 9.56], [4.24, 1.02, 9.56], [4.24, 9.45, 9.62], [2.82, 7.34, 10.34], [2.83, 11.56, 10.35], [2.82, 3.15, 10.22], [4.24, 0.04, 11.16], [4.24, 6.26, 11.16], [0.0, 5.21, 11.98], [0.0, 1.1, 11.98], [5.65, 9.45, 12.0], [4.24, 7.36, 12.78], [4.24, 11.54, 12.78], [4.24, 3.15, 12.76], [2.82, 0.0, 13.58], [2.82, 6.3, 13.58], [4.24, 5.24, 14.4], [4.24, 1.06, 14.41], [4.24, 9.46, 14.44], [2.83, 7.39, 15.19], [2.82, 11.52, 15.2], [2.83, 3.15, 15.2], [4.24, 12.57, 16.04], [4.24, 6.33, 16.02], [0.0, 5.26, 16.82], [0.0, 1.05, 16.83], [5.65, 9.46, 16.99], [4.24, 7.35, 17.62], [4.24, 11.57, 17.65], [4.24, 3.14, 17.6], [2.82, 12.52, 18.54], [2.84, 6.42, 18.57], [4.24, 5.22, 19.17], [4.24, 1.02, 19.16], [2.78, 3.32, 19.94], [0.07, 7.92, 31.01], [2.77, 7.92, 31.02], [1.42, 10.02, 31.14], [2.85, 10.01, 29.13], [5.63, 10.01, 29.13], [4.24, 7.9, 29.19], [0.02, 7.87, 27.19], [2.82, 7.87, 27.18], [1.42, 9.97, 27.19], [2.84, 9.99, 25.23], [5.65, 9.99, 25.23], [4.24, 7.87, 25.24], [0.04, 7.98, 23.33], [2.8, 7.98, 23.33], [1.42, 10.04, 23.12], [2.79, 10.22, 21.08], [0.05, 10.22, 21.08], [4.24, 8.43, 21.43], [0.07, 12.12, 31.01], [2.77, 12.12, 31.02], [1.42, 1.62, 31.14], [2.85, 1.6, 29.13], [5.63, 1.6, 29.13], [4.24, 12.1, 29.19], [0.02, 12.07, 27.19], [2.82, 12.07, 27.18], [1.42, 1.57, 27.19], [2.86, 1.59, 25.25], [5.62, 1.59, 25.25], [4.24, 12.05, 25.24], [0.01, 12.06, 23.32], [2.82, 12.06, 23.32], [1.42, 1.59, 23.34], [2.81, 1.43, 21.41], [0.03, 1.43, 21.41], [4.24, 12.1, 21.19], [0.07, 3.72, 31.01], [2.77, 3.72, 31.02], [1.42, 5.82, 31.14], [2.85, 5.81, 29.13], [5.63, 5.8, 29.13], [4.24, 3.7, 29.19], [0.02, 3.67, 27.19], [2.82, 3.67, 27.18], [1.42, 5.77, 27.19], [2.83, 5.78, 25.19], [0.01, 5.78, 25.19], [4.24, 3.72, 25.2], [0.02, 3.74, 23.22], [2.81, 3.74, 23.22], [1.42, 5.84, 23.06], [2.78, 6.54, 21.0], [0.05, 6.54, 21.0], [4.24, 4.74, 21.58]], "largest_force_eV_per_A": 0.037}, "notes_on_the_results": {"warnings": ["The interface has rearranged, moving an atom of Si in Pt₂Si by 1.5 Å. The work includes that, and another search could end elsewhere."]}, "run_times": ["structure search with the learned potential PET-MAD and D3 (134 atoms): 194 s on 16 vCPUs (AMD EPYC).", "r²SCAN+rVV10 relaxation of a slab in our DFT code, 3 runs (54 to 134 atoms): 65 to 1,039 s each on 16 vCPUs (AMD EPYC, Intel Xeon).", "r²SCAN+rVV10 single point of a slab in our DFT code, 3 runs (54 to 134 atoms): 53 to 354 s each on 16 vCPUs (AMD EPYC)."]}